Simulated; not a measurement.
{"formula": "C7H13NO8", "space_group": "P2_1", "property": "orbital make-up of the electronic states", "method": {"name": "r²SCAN+rVV10, with Löwdin's projections of the states", "program": "our DFT code", "known_error": "In our tests on 61 crystals, our DFT code and VASP agreed within 0.05 eV on a centre and 1 point on a share nine times in ten, but another choice of orbitals often changes a share by 10 to 60% of itself, and typically moves a centre by 0.1 eV, or by 0.3 for an early metal's d and 0.7 for a metal's p."}, "notes": ["Our DFT code projects the states on free atoms' orbitals, made orthogonal by Löwdin's method, and our own script averages over energy, so counts and shares are approximate.", "A shell's centre is the mean energy of the middle 80% of its filled states, over all its element's atoms, and its marks are the means around their 10% and 90% points. Its count includes its share of the bonds, so a formally empty shell has one too.", "Energies are from the valence-band top, and states are counted down to −12 eV. A shell may have gaps between its marks, so its centre is a mean and needn't be a level. Weight in a distant band can pull a mark far out, and the centre too.", "The shares of the highest filled and the lowest empty state are means over any states that are degenerate with them. Those within 0.3 eV can differ, since a flatter band nearby can outweigh that state.", "The rest of the states lies in shells that aren't named, such as most elements' outer s, or in no orbital, as between the atoms.", "The remaining notes are on the crystal's structure and ground state.", "The gap in r²SCAN+rVV10 is typically 20 to 30% too narrow, by our tests."], "caution": "Some of these results are doubtful; see the notes after them.", "structure": {"cell": {"a": 4.975, "b": 13.384, "c": 7.439, "beta": 99.38}, "sites": [["C", "2a", 0.0346, 0, 0.0768], ["C", "2a", 0.0803, 0.0776, 0.9355], ["C", "2a", 0.1192, 0.0296, 0.7565], ["C", "2a", 0.2757, 0.3154, 0.7104], ["C", "2a", 0.3327, 0.2265, 0.4317], ["C", "2a", 0.3457, 0.3308, 0.5208], ["C", "2a", 0.4329, 0.234, 0.2509], ["H", "2a", 0.0247, 0.0359, 0.2075], ["H", "2a", 0.0938, 0.7142, 0.1578], ["H", "2a", 0.1568, 0.4608, 0.9681], ["H", "2a", 0.1179, 0.2034, 0.4059], ["H", "2a", 0.1996, 0.9457, 0.0962], ["H", "2a", 0.2277, 0.6653, -0.0181], ["H", "2a", 0.1879, 0.3775, 0.4439], ["H", "2a", 0.2627, 0.1213, 0.9844], ["H", "2a", 0.2492, 0.8446, 0.4062], ["H", "2a", 0.3062, 0.6186, 0.1943], ["H", "2a", 0.3656, 0.9448, 0.6543], ["H", "2a", 0.3694, 0.3019, 0.0104], ["H", "2a", 0.3737, 0.6288, 0.5156], ["O", "2a", 0.0475, 0.5357, 0.3822], ["O", "2a", 0.0295, 0.2976, 0.7171], ["O", "2a", 0.2881, 0.2929, 0.1353], ["O", "2a", 0.3497, 0.9798, 0.7729], ["O", "2a", 0.3666, 0.6858, 0.7762], ["O", "2a", 0.4038, 0.8796, 0.4814], ["O", "2a", 0.4647, 0.3162, 0.8455], ["O", "2a", 0.5117, 0.6576, 0.4528], ["N", "2a", 0.1528, 0.6479, 0.1]], "relaxed_in": "r²SCAN+rVV10", "starting_structure": "a measured one from the Crystallography Open Database"}, "values": {"filled_shells": {"C 2p": {"electrons_per_atom": 2.4, "centre_eV": -5.38, "lower_mark_eV": -9.5, "upper_mark_eV": -2.2}, "H 1s": {"electrons_per_atom": 0.6, "centre_eV": -6.04, "lower_mark_eV": -10.3, "upper_mark_eV": -2.6}, "O 2p": {"electrons_per_atom": 4.7, "centre_eV": -3.56, "lower_mark_eV": -8.1, "upper_mark_eV": -0.7}, "N 2p": {"electrons_per_atom": 3.9, "centre_eV": -7.08, "lower_mark_eV": -9.1, "upper_mark_eV": -3.8}}, "shares_within_0.3_eV_of_the_valence_band_top_percent": {"O 2p": 74, "C 2p": 18, "H 1s": 3, "N 2p": 1, "the rest": 4}, "shares_within_0.3_eV_of_the_conduction_band_bottom_percent": {"C 2p": 53, "O 2p": 34, "H 1s": 5, "the rest": 7}, "shares_of_the_highest_filled_state_percent": {"O 2p": 73, "C 2p": 20, "H 1s": 2, "N 2p": 2, "the rest": 4}, "shares_of_the_lowest_empty_state_percent": {"C 2p": 52, "O 2p": 33, "H 1s": 7, "the rest": 7}}, "ground_state": {"method": "r²SCAN+rVV10", "program": "our DFT code", "energy_above_hull_meV_per_atom": 135, "magnetic_order": "none"}, "notes_on_the_results": {"notes": ["What a shell has below the lowest energy that is counted, as in the 2s bands of N, O and F, is left out, so its count can be short. That limit may run through a band here, so the marks and centres of H 1s may depend on it.", "The remaining notes are on the crystal's structure and ground state.", "Its volume ends 6% smaller than in the measured structure from which it began. The calculation leaves out thermal and zero-point expansion."]}, "run_times": {"this_property": ["Our DFT code, r²SCAN+rVV10 single point with density of states (58 atoms, 60 k-points, 480-point k-mesh for the density of states): 4.0 min on 16 vCPUs (Intel Xeon)."]}}